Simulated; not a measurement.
{"formula": "BaSO4", "space_group": "Pnma", "property": "lattice thermal conductivity", "of": {"temperature_K": 600}, "method": {"name": "the phonons' Boltzmann equation with three-phonon, four-phonon and isotope scattering, and wave-like tunnelling between branches, on forces from r²SCAN", "program": "The DFT code, phono3py 4.13 and FourPhonon 1.3, with our own scripts for the force constants", "known_error": "In our tests near 300 K, some in PBEsol, crystals that were too anharmonic for this method or had imaginary modes came out at 0.3 to 4 times the measured value."}, "notes": ["An element's sites are numbered in the order in which the structure lists them.", "Wavevectors q are in the reciprocal axes of the conventional cell.", "The remaining notes are on the crystal's structure and ground state.", "The gap in r²SCAN is typically 20 to 30% too narrow, by our tests."], "caution": "Some of these results are doubtful; see the notes after them.", "structure": {"cell": {"a": 8.905, "b": 5.454, "c": 7.177}, "sites": [["Ba", "4c", 0.1845, 0.25, 0.1578], ["S", "4c", 0.0635, 0.25, 0.6906], ["O", "4c", 0.1851, 0.25, 0.5502], ["O", "4c", 0.4135, 0.25, 0.8941], ["O", "8d", 0.0807, 0.0291, 0.8115]], "relaxed_in": "r²SCAN", "starting_structure": "a measured one from the Crystallography Open Database"}, "values": {"conductivity_W_per_m_K": null}, "ground_state": {"method": "r²SCAN", "program": "dft", "energy_above_hull_meV_per_atom": 0, "magnetic_order": "none"}, "notes_on_the_results": {"notes": ["The conductivity isn't settled, since the calculation gives its phonons a mean width of 19.7% of their frequencies, counting none as over 100%, which is too wide for the method, whose limit is 8%. That width may be the method's error, since the crystal has stiff bonds, with phonons up to 1235 cm⁻¹, and where such bonds swing, as in a molecular ion, this method can overstate four-phonon scattering. Without four-phonon scattering, whose calculated rates are unsure once they are so high, the mean width would be 5.4%. The fitted force constants give no imaginary phonon.", "The solution itself came to 0.67 W/(m K), as a mean over directions. That and the figures below may be far off, and count as no values. In our tests, crystals that were too anharmonic mostly came out at 0.4 to 0.9 times their measured conductivities, but CuI at 4 times. The force constants were fitted to the forces in 58 randomly displaced supercells, with Born charges found by perturbation theory with r²SCAN.", "By direction, the solution came to 0.73 W/(m K) along a, 0.66 along b and 0.64 along c.", "The heat capacity is 2.47 MJ/(m³ K). In displacements as large as classical thermal motion's, the cubic forces are 19% of the harmonic ones. The strongest bonds set that figure, which says little of a loosely held atom. Over all the modes, most of which carry little heat, the phonons' widths are on average 19.7% of their frequencies, and would be 5.4% without four-phonon scattering. Four-phonon collisions make 59% of the scattering of those that carry the heat.", "Half of the heat is carried by phonons below 46 cm⁻¹, and nine tenths below 458, in a spectrum that reaches 1235 and whose widest gap runs from 638 to 978. Half is carried by free paths of over 1.0 nm, in modes that hold 0.99% of the heat capacity. Half is carried by phonons that are faster than 2.0 km/s, and half by those that live longer than 0.52 ps. These medians follow whichever modes still carry the heat, so more scattering can raise them.", "By frequency, in steps of 200 cm⁻¹ from zero, the shares of the heat are 86, 2, 4, 2, 0 and 5%, with 1% above 1200. By branch, counted from the lowest at each wavevector, the first 6 carry 14, 25, 17, 2, 2 and 2%, and the other 66 together 38%.", "These are the 8 modes with the largest shares of the heat on this mesh of 315 wavevectors, each with its number of equivalent wavevectors, its frequency, speed and lifetime, and their joint share: branch 3 at q = (1/5, 0, 0), ×2, 35 cm⁻¹, 4.6 km/s, 2.2 ps, 4.1%; branch 2 at q = (1/5, 0, 1/7), ×4, 27 cm⁻¹, 2.6 km/s, 3.7 ps, 3.5%; branch 3 at q = (0, 0, 1/7), ×2, 32 cm⁻¹, 4.7 km/s, 2.2 ps, 3.5%; branch 2 at q = (1/5, 0, 0), ×2, 18 cm⁻¹, 2.5 km/s, 6.8 ps, 3.5%; branch 2 at q = (0, 0, 1/7), ×2, 17 cm⁻¹, 2.5 km/s, 7.1 ps, 3.1%; branch 3 at q = (0, 1/9, 0), ×2, 29 cm⁻¹, 4.1 km/s, 2.2 ps, 2.7%; branch 2 at q = (1/5, 1/9, 0), ×4, 20 cm⁻¹, 2.0 km/s, 4.2 ps, 2.3%; branch 2 at q = (0, 1/9, 0), ×2, 16 cm⁻¹, 2.4 km/s, 4.1 ps, 1.8%. The modes nearest Γ also stand for the longer waves that the mesh misses, so their shares, and those of the lowest frequencies, depend on the mesh. The four-phonon rates are sampled at random, so the lifetime and share of a mode that is scattered mostly that way can be far off.", "It would be 58% higher without four-phonon scattering, the same with one isotope of each element, and the same by relaxation times. Tunnelling between modes gives 73% of it, or 0.49 W/(m K), which is left out of the shares of the heat above. Our own correction for the longest sound waves, which phono3py's mesh samples poorly, gives 4% of the conductivity. In grains of 100 nm, whose walls scatter every phonon, it is 0.67 W/(m K), or 100% as much. Of the heat in those grains, tunnelling aside, half is carried below 49 cm⁻¹ and nine tenths below 461, and the lowest three branches carry 54%. With the bulk crystal's tunnelling, the conductivity within such a grain is 0.72 W/(m K) along a, 0.65 along b and 0.63 along c. Tunnelling isn't calculated again for the mean values without four-phonon scattering, with one isotope of each element and in grains, but is held at 0.49 W/(m K).", "By the fitted force constants, the lowest optical mode at Γ is 49 cm⁻¹, moving the atoms mostly along b, with 80% of its kinetic energy on Ba and 19% on O (11% on O2); and the lowest mode of the waves that double the cell, at q = (0, 0, 1/2), is 30 cm⁻¹, moving the atoms mostly along b, with 62% of its kinetic energy on Ba and 28% on O (13% on O3 and 12% on O2). Under 40 cm⁻¹ the fit can be off by tens of cm⁻¹, and can hide a weak instability.", "At 600 K its phonons are strongly damped. Heat then also shifts their frequencies, which is left out, and can change the value by a third or more. The widths and the four-phonon share may be too high, and the conductivity too low, since the crystal has stiff bonds, with phonons up to 1235 cm⁻¹, and where such bonds swing, as in a molecular ion, this method can overstate four-phonon scattering.", "A separate calculation of its harmonic spectrum, by frozen waves, found no imaginary mode at its own wavevectors.", "The remaining notes are on the crystal's structure and ground state.", "Learned potentials relaxed some other structures of this formula and put them higher, and DFT didn't calculate them, so one may still be lower."]}, "run_times": {"this_property": ["Drawing of randomly displaced supercells: 3 s on 4 vCPUs (Intel Xeon).", "r²SCAN single point, 62 runs: from 8 s (72 atoms, 4 k-points) to 30 s (120 atoms, 6 k-points) on 16 vCPUs (AMD EPYC), summing to 15 min.", "r²SCAN DFPT permittivity and Born charges with their ground state (24 atoms, 36 k-points, further k-points of its own for the field's response): 17 s on 16 vCPUs (AMD EPYC).", "phono3py and FourPhonon, phonon Boltzmann transport with three-phonon scattering and randomly sampled four-phonon processes, after a fit of force constants to given forces (24 atoms, 315 three-phonon q-points): 4.3 min on 16 vCPUs (AMD EPYC).", "Together these used 5.3 vCPU-hours."]}}